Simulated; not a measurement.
{"formula": "Ti2PtZn2", "space_group": "I4/mmm", "property": "magnetic ground state among collinear orders", "method": {"name": "r²SCAN", "program": "dft", "known_error": "On metals with no moment on V to Ni or in an f shell in our tests, it told rightly whether a magnet has a net moment or is an antiferromagnet in 4 of 7, gave moments to 7 of 18 that have no magnetic order, and made weak magnets' moments several times too large. Its competing phases and elements may have used any of our builds. Put on one zero, their energies agreed within 0.13 meV per atom in nine of ten, but about one magnetic run in fifty ended in another state."}, "notes": ["The moments are spins alone, and a site's is that within a sphere whose radius is about 0.4 of its atom's shortest bond.", "The values with spin–orbit coupling rest on a further run, with no atom moved and the spins started along c. All the others leave it out.", "r²SCAN can give a metal moments that are too large, or that the real one lacks, and can choose the wrong order."], "caution": "Some of these results are doubtful; see the notes after them.", "values": {"magnetic_order": "antiferromagnetic", "kind_of_order_is_decided_in_this_method": true, "net_moment_μB_per_formula_unit": 0.0, "site_moments_μB": {"Ti": [0.73, -0.73]}, "with_spin_orbit": {"sizes_of_spin_moments_μB": {"Ti": 0.75}}, "without_it_on_the_same_k_points": {"sizes_of_spin_moments_μB": {"Ti": 0.75}}, "list_of_orders": [{"order": "the ground state's order (spins opposed in none of the Ti–Ti pairs at 2.83 Å, all at 3.83 Å and all at 5.94 Å)", "energy_meV_per_magnetic_atom": -10.8}, {"order": "spins opposed in none of the Ti–Ti pairs at 2.83 Å, all at 3.83 Å and none at 5.94 Å", "energy_meV_per_magnetic_atom": -8.5}, {"order": "spins opposed in none of the Ti–Ti pairs at 2.83 Å, none at 3.83 Å and all at 5.94 Å", "energy_meV_per_magnetic_atom": -0.1}, {"order": "parallel spins", "energy_meV_per_magnetic_atom": 0}]}, "structure": {"cell": {"a": 2.823, "c": 18.954}, "sites": [["Ti", "4e", 0, 0, 0.3988], ["Pt", "2a", 0, 0, 0], ["Zn", "4e", 0, 0, 0.2042]], "relaxed_in": "r²SCAN", "starting_structure": "a calculated one from the Alexandria database"}, "ground_state": {"method": "r²SCAN", "program": "dft", "energy_above_hull_meV_per_atom": 73}, "notes_on_the_results": {"notes": ["By their coarse meshes of k-points, the list's energies can be several meV off.", "Spins are parallel out to 2.82 Å, and opposed in all of the Ti–Ti pairs at 3.84 Å and in none at 3.99 Å. The spins form alternating (001) layers, 3.8 to 5.6 Å apart.", "This is the lowest state found from nine collinear starts. The list's distances and energies, per Ti, are from rougher runs with fewer k-points, on the structure relaxed from parallel spins. With the two compared states relaxed and with the full k-points, this state lies 10.5 meV per Ti below parallel spins. The list leaves out further states, from +38 up."]}}